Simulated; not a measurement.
{"material": "Fm-3m ThSe(100) on P6₃/mmc Co(0001)", "family": "joints between two conductors", "design": {"substrate": "Co", "film": "ThSe", "fit": 1}, "method": "One abrupt interface between two stoichiometric slabs in vacuum, at 0 K, with the film strained to the substrate. Indices are on the axes of each space group's standard setting. Each crystal was relaxed beforehand in r²SCAN+rVV10 in VASP. The learned potential PET-MAD ranked its faces and endings, and with D3 chose the arrangement, and but for magnetic metals and some other magnets set the film's thinning and inner displacements and each slab's far face, which DFT holds as they are. r²SCAN+rVV10 in our DFT code (PAW, 480 eV, dipole correction) relaxed up to 6 Å on each side of the interface, and the same atoms of each slab alone, for up to three pairs of endings. The values are those of the pair with the highest work of separation less the cost of its two cuts, which is the potential's less what the bare slabs gain in DFT.", "check_against_measurements": {"summary": "The works were compared with published values for 30 pairs. The 6 pairs of solid elements, whose values rest on estimated surface energies, were 0.27 J/m² off (root mean square), but the 24 of a metal on a carbide, nitride or boride, mostly measured as liquid drops and then raised by 28% (the median by which the solid metals' calculated surface energies exceed their liquids' measured surface tensions), were 1.3 J/m² too high on average, and their differences hardly beat predicting none (1.15 against 1.26 J/m²). The work functions of 41 faces, nearly all of elements, were 0.31 eV off, and 0.11 eV too low on average. Works between other compounds, and the distance, are unchecked. About a fifth of the library was added after this comparison: most of its magnets, ordered alloys and semimetals, every crystal of over 24 atoms, and those with Pr, Nd or a noble gas.", "properties": {"work of separation": {"bar": "missed, with an error in a change of 1.18 J/m², against a bar of 0.45 and 1.44 for predicting no change", "least_change_taken_as_resolved": "1.45 J/m²"}, "contact potential": {"bar": "missed, with an error in a change of 0.41 eV, against a bar of 0.30 and 0.82 for predicting no change", "least_change_taken_as_resolved": "0.45 eV"}}}, "warnings": ["Nothing tests how far the two crystals would react in time, or whether this interface could be grown. Other faces, endings or oxygen contents can give very different values."], "substrate": {"formula": "Co", "space_group": "P6_3/mmc", "lattice_lengths_A": [2.466, 2.466, 4.003], "face": "(0001)", "cells_in_the_ending": 1, "outer_planes_before_relaxing": "Co, Co at 2.0 Å", "bare_work_function_eV": 5.08}, "film": {"formula": "ThSe", "space_group": "Fm-3m", "lattice_lengths_A": [5.926, 5.926, 5.926], "face": "(100)", "cells_in_the_ending": 1, "outer_planes_before_relaxing": "ThSe, ThSe at 3.0 Å", "on_the_relaxed_bare_face": "each element's outermost atom lies at a depth of 0.0 Å for Se and 0.6 Å for Th", "note": "The lattice lengths are the unstrained crystal's, and the bare levels the strained film's.", "bare_work_function_eV": 2.67}, "fit": "3 cells of ThSe(100) on 10 of Co(0001), with [011] along [1-100], in 52.7 Å² and 84 atoms; the film is strained by +1.9% and −1.9% in the plane and +0.3% along its normal", "values": {"work_of_separation_J_per_m2": 2.21, "shortest_distance_across_A": 2.51, "contact_potential_eV": -2.41}, "standard_errors": {}, "definitions": {"work_of_separation_J_per_m2": "The energy to part the interface into two relaxed slabs, with the film still strained.", "shortest_distance_across_A": "The shortest distance between an atom of the substrate and one of the film.", "contact_potential_eV": "The film's work function less the substrate's, on the bare faces that join."}, "search": ["the learned potential PET-MAD, with D3's dispersion, relaxed 32 placings, and has a work of separation of 3.13 J/m² for this one", "Co ends, before relaxing and in one cell of its face, in Co, Co at 2.0 Å", "ThSe ends, before relaxing and in one cell of its face, in ThSe, ThSe at 3.0 Å", "the potential has no spin, and was given Ni in place of Co", "in the search, ferromagnetic Co kept its bulk's structure throughout"], "other_endings": [], "bonding": "shortest distance across 2.51 Å (Se–Co, the film's atom first); contacts within 1.17 times their covalent radii and 0.7 Å of both atoms' shortest: Se–Co 13.3 per nm² at 2.51–2.75 Å, Th–Co 17.1 per nm² at 2.77–3.15 Å", "structure": {"cell_A": [[0.0, 4.272, 0.0], [-12.331, 0.0, 0.0], [0.0, 0.0, 35.84]], "symbols": "Co Co Co Co Co Co Co Co Co Co Co Co Co Co Co Co Co Co Co Co Co Co Co Co Co Co Co Co Co Co Co Co Co Co Co Co Co Co Co Co Co Co Co Co Co Co Co Co Co Co Co Co Co Co Co Co Co Co Co Co Th Se Th Se Th Se Th Se Th Se Th Se Th Se Th Se Th Se Th Se Th Se Th Se", "substrate_atoms": 60, "positions_from_the_learned_potential_A": [[-9.86, 1.42, 7.13], [-8.63, 0.71, 9.13], [-9.86, 1.42, 11.14], [-8.63, 0.71, 13.14], [-9.86, 1.42, 15.14], [-8.63, 0.71, 17.14], [-11.1, 3.56, 7.13], [-9.86, 2.85, 9.13], [-11.1, 3.56, 11.14], [-9.86, 2.85, 13.14], [-11.1, 3.56, 15.14], [-9.86, 2.85, 17.14], [-7.4, 1.42, 7.13], [-6.17, 0.71, 9.13], [-7.4, 1.42, 11.14], [-6.17, 0.71, 13.14], [-7.4, 1.42, 15.14], [-6.17, 0.71, 17.14], [-8.63, 3.56, 7.13], [-7.4, 2.85, 9.13], [-8.63, 3.56, 11.14], [-7.4, 2.85, 13.14], [-8.63, 3.56, 15.14], [-7.4, 2.85, 17.14], [-4.93, 1.42, 7.13], [-3.7, 0.71, 9.13], [-4.93, 1.42, 11.14], [-3.7, 0.71, 13.14], [-4.93, 1.42, 15.14], [-3.7, 0.71, 17.14], [-6.17, 3.56, 7.13], [-4.93, 2.85, 9.13], [-6.17, 3.56, 11.14], [-4.93, 2.85, 13.14], [-6.17, 3.56, 15.14], [-4.93, 2.85, 17.14], [-2.47, 1.42, 7.13], [-1.23, 0.71, 9.13], [-2.47, 1.42, 11.14], [-1.23, 0.71, 13.14], [-2.47, 1.42, 15.14], [-1.23, 0.71, 17.14], [-3.7, 3.56, 7.13], [-2.47, 2.85, 9.13], [-3.7, 3.56, 11.14], [-2.47, 2.85, 13.14], [-3.7, 3.56, 15.14], [-2.47, 2.85, 17.14], [-12.33, 1.42, 7.13], [-11.1, 0.71, 9.13], [-12.33, 1.42, 11.14], [-11.1, 0.71, 13.14], [-12.33, 1.42, 15.14], [-11.1, 0.71, 17.14], [-1.23, 3.56, 7.13], [-0.0, 2.85, 9.13], [-1.23, 3.56, 11.14], [-0.0, 2.85, 13.14], [-1.23, 3.56, 15.14], [-0.0, 2.85, 17.14], [-8.61, 3.74, 28.1], [-10.66, 1.6, 28.71], [-10.66, 1.68, 25.61], [-8.61, 3.81, 25.25], [-8.6, 3.83, 22.26], [-10.66, 1.69, 22.54], [-10.65, 1.69, 19.43], [-8.6, 3.81, 19.27], [-4.5, 3.74, 28.1], [-6.55, 1.6, 28.71], [-6.55, 1.68, 25.61], [-4.5, 3.81, 25.25], [-4.5, 3.83, 22.28], [-6.55, 1.69, 22.54], [-6.55, 1.69, 19.43], [-4.49, 3.83, 19.3], [-0.38, 3.74, 28.1], [-2.44, 1.6, 28.71], [-2.44, 1.68, 25.61], [-0.39, 3.81, 25.25], [-0.38, 3.83, 22.27], [-2.44, 1.7, 22.53], [-2.44, 1.69, 19.42], [-0.38, 3.83, 19.3]], "relaxed_positions_A": [[-9.86, 1.42, 7.13], [-8.63, 0.71, 9.13], [-9.86, 1.42, 11.14], [-8.63, 0.72, 13.09], [-9.86, 1.44, 15.15], [-8.63, 0.77, 17.15], [-11.1, 3.56, 7.13], [-9.86, 2.85, 9.13], [-11.1, 3.56, 11.14], [-9.86, 2.85, 13.09], [-11.11, 3.54, 15.13], [-9.86, 2.9, 17.08], [-7.4, 1.42, 7.13], [-6.17, 0.71, 9.13], [-7.4, 1.42, 11.14], [-6.17, 0.71, 13.11], [-7.41, 1.44, 15.15], [-6.17, 0.71, 17.01], [-8.63, 3.56, 7.13], [-7.4, 2.85, 9.13], [-8.63, 3.56, 11.14], [-7.4, 2.85, 13.09], [-8.63, 3.59, 15.14], [-7.41, 2.9, 17.08], [-4.93, 1.42, 7.13], [-3.7, 0.71, 9.13], [-4.93, 1.42, 11.14], [-3.7, 0.71, 13.09], [-4.91, 1.44, 15.15], [-3.72, 0.69, 17.15], [-6.17, 3.56, 7.13], [-4.93, 2.85, 9.13], [-6.17, 3.56, 11.14], [-4.93, 2.84, 13.08], [-6.16, 3.54, 15.13], [-4.94, 2.84, 17.15], [-2.47, 1.42, 7.13], [-1.23, 0.71, 9.13], [-2.47, 1.42, 11.14], [-1.24, 0.71, 13.09], [-2.47, 1.39, 15.17], [-1.22, 0.69, 17.14], [-3.7, 3.56, 7.13], [-2.47, 2.85, 9.13], [-3.7, 3.56, 11.14], [-2.47, 2.84, 13.12], [-3.72, 3.56, 15.14], [-2.47, 2.86, 17.01], [-12.33, 1.42, 7.13], [-11.1, 0.71, 9.13], [-12.33, 1.42, 11.14], [-11.1, 0.71, 13.11], [-12.35, 1.44, 15.15], [-11.1, 0.71, 17.01], [-1.23, 3.56, 7.13], [0.0, 2.85, 9.13], [-1.23, 3.56, 11.14], [0.0, 2.84, 13.08], [-1.21, 3.55, 15.14], [0.01, 2.83, 17.15], [-8.6, 3.73, 28.19], [-10.66, 1.59, 28.79], [-10.66, 1.66, 25.7], [-8.6, 3.8, 25.34], [-8.61, 3.8, 22.35], [-10.66, 1.68, 22.66], [-10.68, 1.69, 19.57], [-8.61, 3.82, 19.35], [-4.49, 3.73, 28.19], [-6.55, 1.59, 28.79], [-6.55, 1.66, 25.7], [-4.49, 3.8, 25.34], [-4.49, 3.82, 22.37], [-6.55, 1.68, 22.66], [-6.54, 1.68, 19.57], [-4.48, 3.83, 19.41], [-0.38, 3.73, 28.19], [-2.44, 1.59, 28.79], [-2.44, 1.66, 25.7], [-0.38, 3.8, 25.34], [-0.39, 3.82, 22.38], [-2.44, 1.69, 22.68], [-2.44, 1.71, 19.61], [-0.4, 3.83, 19.42]], "largest_force_eV_per_A": 0.039}, "run_times": ["structure search with the learned potential PET-MAD and D3 (84 atoms): 151 s on 16 vCPUs (AMD EPYC).", "r²SCAN+rVV10 relaxation of a slab in our DFT code, 3 runs (24 to 84 atoms): 56 to 633 s each on 16 vCPUs (AMD EPYC, Intel Xeon).", "r²SCAN+rVV10 single point of a slab in our DFT code (84 atoms): 353 s on 60 vCPUs (AMD EPYC).", "r²SCAN+rVV10 single point of a slab in our DFT code, 2 runs (24 to 60 atoms): 28 to 168 s each on 16 vCPUs (AMD EPYC)."]}